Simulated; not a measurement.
{"formula": "SrY2Zn3", "space_group": "P4/mmm", "property": "electric field gradients and quadrupole couplings", "method": {"name": "r²SCAN", "program": "dft", "known_error": "In our tests on 74 crystals, 83 quadrupole couplings of various elements lay typically 10% from the measured ones, and within 25% four times in five, though small ones can be far off."}, "caution": "Some of these results are doubtful; see the notes after them.", "structure": {"cell": {"a": 3.657, "c": 11.017}, "sites": [["Sr", "1a", 0, 0, 0], ["Y", "2g", 0, 0, 0.3417], ["Zn", "1d", 0.5, 0.5, 0.5], ["Zn", "2h", 0.5, 0.5, 0.1977]], "relaxed_in": "r²SCAN", "starting_structure": "a calculated one from the Alexandria database"}, "values": {"sites": null}, "ground_state": {"method": "r²SCAN", "program": "dft", "energy_above_hull_meV_per_atom": 46, "magnetic_order": "none"}, "notes_on_the_results": {"notes": ["The gradients are for atoms at rest. Vzz is the tensor's principal value of largest size, in 10²¹ V/m², and η its asymmetry. C_Q is the size of eQVzz/h, for ⁶⁷Zn, which has spin 5/2 and Q = +122 mb (Stone, IAEA, INDC(NDS)-0833, 2021). A site's number counts its element's sites in the structure's order. None is given as a value, since a gradient at Zn didn't settle.", "At Zn1, Vzz = −0.40 along c (towards a neighbouring Zn) and η = 0, so ⁶⁷Zn has C_Q = 1.18 MHz and its highest NQR line at 0.355 MHz. A coarser mesh of k-points changes it by 11%.", "The gradient at Zn2 didn't settle, since its Vzz of about −0.01 changes by 0.06 on a coarser mesh of k-points.", "Vzz at other sites: Sr −5.31, Y +3.23.", "At another element's site that isn't called unsure, a coarser mesh of k-points may change the gradient by up to a quarter, or by 0.04 × 10²¹ V/m² where it is small."]}, "run_times": {"this_property": ["r²SCAN single point with electric field gradients (6 atoms, 2,560 k-points): 11 s on 16 vCPUs (AMD EPYC).", "r²SCAN single point with electric field gradients (6 atoms, 1,152 k-points): 24 s on 4 vCPUs (AMD EPYC).", "Together these used 4.5 vCPU-minutes."]}}